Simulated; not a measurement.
{"title": "Zn dissolved in Ni₂Si", "series": ["Guests in Ni₂Si, between the sites", "Guests in Ni₂Si, on the Ni site", "Guests in Ni₂Si, on the Si site", "Zn in silicides, between the sites", "Zn in silicides, on a metal's site", "Zn in silicides, on a non-metal's site"], "method": "Plane-wave PAW DFT in our DFT code, in a neutral periodic cell of the ideal crystal, of fixed size, at 0 K, with no zero-point energy or spin–orbit coupling. The learned potential PET-OMat-S 1.0 proposed starting structures, and gives none of the values. r²SCAN relaxed them with quicker settings: a 2×2×2 k-mesh, a smearing of 0.2 eV, coarser grids, larger cores for a host's late metals, and plane waves that fade out around 390 eV. r²SCAN's energies are single points at those structures, on a 7×7×6 mesh (interpolated from a coarser one) with that cutoff at 510 eV and a search for lower electronic and magnetic states, and are extrapolated from a smearing of 0.1 eV to none. PBEsol, RPBE and optB86b-vdW gave single points on the coarse mesh, with spin only where r²SCAN has moments and with those structures stretched to each one's own lattice, and take r²SCAN's correction for the mesh. As a second code, VASP repeated r²SCAN's single points on the coarse mesh, at 600 eV and with its own PAW datasets, and takes the same correction. It's left out where its run seems to have lost the guest's moment, or didn't converge.", "definitions": "A solution energy is that of putting one guest atom in the crystal, and is positive where that costs energy. The guest comes from hexagonal close-packed Zn. A removed host atom goes to a reservoir at either of two limits. Each is where the host meets that pure element (face-centred cubic Ni; diamond-cubic Si) or, if that comes first, where the other element's vacancies cost nothing. Each method has its own limits, which are named as in r²SCAN. These are outer bounds, which ignore antisites, the host's other compounds and any that the guest would form. A relaxation volume is by how much the defect would swell the crystal at a fixed shape (which the bulk modulus also assumes), from the cell's pressure. The strain energy is roughly what that swelling would take off the solution energy, and hasn't been taken off. A route's highest saddle includes the making of any vacancy, and so is its activation energy in equilibrium, along its easiest direction. Routes and sites that aren't listed aren't compared, and may be lower.", "known_errors": "These solution energies haven't been checked against measurements. Interstitials' barriers in compounds haven't been checked against measurements. In compounds, activation energies were on average 51% off the measured ones, and 9 of 10 were too high. That misses our mark for the values. In tests, a final mesh 1.6 times as dense moved 9 solution energies by 0.03 eV on average (0.9% of their size, and 0.06 eV at most). Cells of twice the size moved 15 solution energies by 0.05 eV on average (1.4% of their size, and 0.19 eV at most). VASP in our DFT code's place moved 9 solution energies by 0.01 eV on average (0.3% of their size, and 0.03 eV at most).", "host": {"name": "Ni₂Si", "structure": "Co₂Si type", "space_group": "Pnma (62)", "r²SCAN lattice constants, Å": [4.93, 3.698, 7.01], "r²SCAN bulk modulus, GPa": 219, "supercell": "96 sites, at least 10.19 Å from their images", "formation energy, eV per atom": {"r²SCAN": -0.53, "PBEsol": -0.62, "RPBE": -0.51, "optB86b-vdW": -0.54, "r²SCAN in VASP": -0.52}, "r²SCAN mean Bader charges, e": {"Ni": -0.28, "Si": 0.56}, "r²SCAN chemical potentials, in eV from the pure elements'": {"Ni-rich": {"Ni": 0.0, "Si": -1.58}, "Si-rich": {"Ni": -0.79, "Si": 0.0}}}, "sites": {"on the Ni site": {"solution energy, eV": {"against pure Ni": {"r²SCAN": 1.2, "PBEsol": 1.25, "RPBE": 1.25, "optB86b-vdW": 1.26, "r²SCAN in VASP": 1.22}, "Ni-rich": {"r²SCAN": 1.2, "PBEsol": 1.25, "RPBE": 1.25, "optB86b-vdW": 1.26, "r²SCAN in VASP": 1.22}, "Si-rich": {"r²SCAN": 0.41, "PBEsol": 0.31, "RPBE": 0.48, "optB86b-vdW": 0.45, "r²SCAN in VASP": 0.43}}, "agreement": "r²SCAN, PBEsol, RPBE and optB86b-vdW put its value against pure Ni from 1.20 to 1.26 eV, a spread of 5% of r²SCAN's value.", "in r²SCAN": {"guest's nearest atoms' distances, Å": {"Ni": [2.45, 2.49, 2.51, 2.54, 2.54, 2.58, 2.58, 2.67], "Si": [2.48, 2.48, 2.6, 2.6, 2.63, 3.15]}, "guest's Bader charge, e": 0.36, "guest's Bader volume, Å³": 10.1, "guest's moment, μB": 0.0, "relaxation volume, Å³": 4.0, "those distances in the perfect crystal, Å": {"Si": [2.32, 2.32, 2.39, 2.55, 2.55], "Ni": [2.54, 2.54, 2.54, 2.54, 2.56, 2.61, 2.69, 2.69]}, "guest's distance from the site, Å": 0.15, "largest move of a host atom, Å": 0.13, "strain energy of the fixed cell, eV": 0.01, "atoms around the guest (x y z from it, Å)": "Ni 0.68 0.00 2.36; Si -1.32 1.93 -0.82; Si -1.32 -1.93 -0.82; Ni 2.45 0.00 0.48; Ni -2.46 0.00 0.46; Ni 1.36 1.81 -1.15; Ni 1.36 -1.81 -1.15; Ni -1.02 1.86 1.47; Ni -1.02 -1.86 1.47; Si 1.31 1.91 1.18; Si 1.30 -1.91 1.18; Si 0.85 0.00 -2.49; Ni -1.81 0.00 -1.97; Si -1.62 0.00 2.71", "each Wyckoff site's energy over the lowest, with the quicker settings, eV": [["4c", 0.0], ["4c", 0.25]]}}, "on the Si site": {"solution energy, eV": {"against pure Si": {"r²SCAN": 0.81, "PBEsol": 1.0, "RPBE": 0.78, "optB86b-vdW": 0.76, "r²SCAN in VASP": 0.81}, "Ni-rich": {"r²SCAN": -0.77, "PBEsol": -0.87, "RPBE": -0.76, "optB86b-vdW": -0.85, "r²SCAN in VASP": -0.76}, "Si-rich": {"r²SCAN": 0.81, "PBEsol": 1.0, "RPBE": 0.78, "optB86b-vdW": 0.76, "r²SCAN in VASP": 0.81}}, "agreement": "r²SCAN, PBEsol, RPBE and optB86b-vdW put its value against pure Si from 0.76 to 1.00 eV, a spread of 30% of r²SCAN's value.", "in r²SCAN": {"guest's nearest atoms' distances, Å": {"Ni": [2.37, 2.37, 2.37, 2.4, 2.4, 2.41, 2.44, 2.61, 2.61, 2.64], "Si": [3.03]}, "guest's Bader charge, e": 0.29, "guest's Bader volume, Å³": 10.4, "guest's moment, μB": 0.0, "relaxation volume, Å³": 1.5, "those distances in the perfect crystal, Å": {"Ni": [2.29, 2.29, 2.29, 2.3, 2.32, 2.32, 2.39, 2.55, 2.55, 2.68]}, "guest's distance from the site, Å": 0.05, "largest move of a host atom, Å": 0.1, "strain energy of the fixed cell, eV": 0.0, "atoms around the guest (x y z from it, Å)": "Ni 0.65 1.91 1.24; Ni 0.65 -1.91 1.24; Ni -0.11 0.00 -2.37; Ni -1.24 1.93 -0.70; Ni -1.24 -1.93 -0.70; Ni 2.39 0.00 0.35; Ni -0.79 0.00 2.31; Ni 1.26 -1.89 -1.28; Ni 1.26 1.89 -1.28; Ni -2.61 0.00 0.36; Si -2.35 0.00 -1.90; Si 2.44 0.00 -1.93; Si -1.97 1.84 1.56; Si -1.97 -1.84 1.56; Ni 1.69 0.00 2.82"}}, "added, as an interstitial": {"solution energy, eV": {"r²SCAN": 3.81, "PBEsol": 3.81, "RPBE": 3.48, "optB86b-vdW": 3.63, "r²SCAN in VASP": 3.83}, "agreement": "r²SCAN, PBEsol, RPBE and optB86b-vdW put it from 3.48 to 3.81 eV, a spread of 9% of r²SCAN's value.", "in r²SCAN": {"form": "The guest is on a site of Si, 0.05 Å from its centre. Empty or shared site: Ni (3.3 Å from the guest). An atom of Si (2.5 Å from the guest) lies off the sites, 2.06 Å from an atom of Ni. An atom of Ni (4.3 Å from the guest) lies off the sites, 2.06 Å from an atom of Si.", "guest's nearest atoms' distances, Å": {"Ni": [2.35, 2.4, 2.4, 2.41, 2.41, 2.54, 2.58, 2.58, 2.59, 2.65], "Si": [2.53, 3.03]}, "guest's Bader charge, e": 0.34, "guest's Bader volume, Å³": 10.2, "guest's moment, μB": 0.0, "relaxation volume, Å³": 20.0, "atoms around the guest (x y z from it, Å)": "Ni -0.21 0.00 -2.34; Ni -1.29 -1.91 -0.67; Ni -1.29 1.91 -0.67; Ni 0.54 1.96 1.29; Ni 0.54 -1.96 1.29; Si 1.52 0.00 2.02; Ni -0.77 0.00 2.42; Ni 1.21 -1.91 -1.24; Ni 1.21 1.91 -1.24; Ni 2.58 0.00 0.15; Ni -2.62 0.00 0.39; Si 2.25 0.00 -2.03; Si -2.45 0.00 -1.88; Si -2.00 1.83 1.60; Si -2.00 -1.83 1.60", "strain energy of the fixed cell, eV": 0.27}}}, "compared": {"Ni-rich": {"lowest of these sites": {"r²SCAN": "Si site", "PBEsol": "Si site", "RPBE": "Si site", "optB86b-vdW": "Si site", "r²SCAN in VASP": "Si site"}, "each route's highest saddle over the guest on its lowest site, eV": {"as an interstitial": {"r²SCAN": 5.42, "PBEsol": 5.57, "RPBE": 5.0, "optB86b-vdW": 5.24, "r²SCAN in VASP": 5.43}, "by Ni vacancies": {"r²SCAN": 4.18, "PBEsol": 4.51, "RPBE": 4.0, "optB86b-vdW": 4.26, "r²SCAN in VASP": 4.19}}, "lowest of these routes": {"r²SCAN": "by Ni vacancies", "PBEsol": "by Ni vacancies", "RPBE": "by Ni vacancies", "optB86b-vdW": "by Ni vacancies", "r²SCAN in VASP": "by Ni vacancies"}}, "Si-rich": {"lowest of these sites": {"r²SCAN": "Ni site", "PBEsol": "Ni site", "RPBE": "Ni site", "optB86b-vdW": "Ni site", "r²SCAN in VASP": "Ni site"}, "each route's highest saddle over the guest on its lowest site, eV": {"as an interstitial": {"r²SCAN": 4.24, "PBEsol": 4.39, "RPBE": 3.75, "optB86b-vdW": 3.93, "r²SCAN in VASP": 4.24}, "by Ni vacancies": {"r²SCAN": 1.42, "PBEsol": 1.45, "RPBE": 1.22, "optB86b-vdW": 1.34, "r²SCAN in VASP": 1.43}}, "lowest of these routes": {"r²SCAN": "by Ni vacancies", "PBEsol": "by Ni vacancies", "RPBE": "by Ni vacancies", "optB86b-vdW": "by Ni vacancies", "r²SCAN in VASP": "by Ni vacancies"}}}, "run_times": ["r²SCAN relaxation of the perfect supercell, in our DFT code (96 atoms): 31 s on 16 vCPUs (AMD EPYC).", "r²SCAN single points at the full cutoff, on the fine mesh with a search for lower electronic states, and on the coarse mesh, in our DFT code, 15 runs (96 to 97 atoms): 29 to 36 s each on one H100.", "single points in PBEsol, RPBE, optB86b-vdW, in our DFT code, 4 runs (96 to 97 atoms): 9 to 52 s each on one H100.", "relaxations of a reference crystal or molecule in each functional, in our DFT code, 8 runs (1 to 12 atoms): 6 to 52 s each on 8 vCPUs (AMD EPYC).", "a search for single sites' forms with the learned potential PET-OMat-S 1.0, which only proposes structures, 2 runs (96 atoms): 29 to 45 s each on 4 vCPUs (Intel Xeon).", "r²SCAN relaxations of one site, in our DFT code, 2 runs (96 atoms): 44 to 108 s each on 8 vCPUs (Intel Xeon 6975P-C).", "a search for forms and paths with the learned potential PET-OMat-S 1.0, which only proposes structures (97 atoms): 1,942 s on 8 vCPUs (AMD EPYC).", "a stretch of the search for the lowest path, which is many r²SCAN relaxations and elastic bands, in our DFT code (97 atoms): 549 s on one H100."]}